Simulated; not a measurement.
{"formula": "V4O7F5", "space_group": "P1", "property": "magnetic ordering temperature, exchange couplings and magnons", "method": {"name": "r²SCAN+U (U = 1 eV on V) fit to collinear orders' energies, with a classical Monte Carlo", "program": "The DFT code and UppASD 6.0.2", "known_error": "On oxides and fluorides with a U it was mostly too low, and came within a quarter of the measured ordering temperature for 7 of 9 in our first test but only 1 of 11 in a second, where it gave 0.1 to 2 times the measured one, and it was far too high for a ferromagnetic iodide."}, "notes": ["The couplings are from the energies of collinear orders, with the relaxed crystal held. 14 runs were made, in cells of up to 32 atoms. The k-meshes have 54 to 60 points.", "The Curie–Weiss temperature is much rougher than an ordering temperature, and can have the wrong sign where couplings compete.", "A coupling's neighbours are the number of such pairs that an atom of its first site has, on average.", "With the same couplings, quantum spins S would have mean-field and Curie–Weiss temperatures (S + 1)/S times as large as these classical ones.", "With a U the couplings and magnons may still be too strong. Classical spins order too low, which can hide that in the temperature.", "An element's sites are numbered as they come in the structure.", "The remaining notes are on the crystal's structure and ground state.", "r²SCAN+U can choose the wrong magnetic order, or give one to a crystal that really has none.", "A U can give moments to a compound with one d electron that really has none, as it does the metal SrVO₃, and VO₂, whose ions really pair."], "caution": "Some of these results are doubtful; see the notes after them.", "values": {"neel_temperature_K": 1.7, "mean_field_temperature_K": 8.5, "curie_weiss_temperature_K": -7.4, "model_keeps_the_order": true, "magnon_bandwidth_meV": 4.7, "fastest_magnon_speed_km_per_s": 3.2, "mean_spins_with_what_they_induce_μB": {"V4": 1.0}, "chief_couplings": [{"pair": "V4–V4", "distance_Å": 5.08, "neighbours": 2, "spins": "opposed", "J_meV": -1.05}, {"pair": "V4–V4", "distance_Å": 5.23, "neighbours": 2, "spins": "parallel", "J_meV": 0.07}, {"pair": "V4–V4", "distance_Å": 5.26, "neighbours": 2, "spins": "opposed", "J_meV": 0.03}]}, "structure": {"cell": {"a": 5.078, "b": 5.23, "c": 8.812, "alpha": 105.98, "beta": 90.01, "gamma": 118.62}, "sites": [["V", "1a", 0, 0, 0], ["V", "1a", 0.2097, 0.4988, 0.7867], ["V", "1a", 0.4952, -0.0051, 0.5065], ["V", "1a", 0.7622, 0.5656, 0.2662], ["O", "1a", 0.1875, 0.8014, 0.3729], ["O", "1a", 0.198, 0.8123, 0.9438], ["O", "1a", 0.2257, 0.3126, 0.9126], ["O", "1a", 0.6768, 0.8032, 0.4516], ["O", "1a", 0.7022, 0.8022, 0.866], ["O", "1a", 0.8124, 0.7839, 0.1544], ["O", "1a", 0.8583, 0.3066, 0.7039], ["F", "1a", 0.3155, 0.8264, 0.6638], ["F", "1a", 0.3424, 0.2872, 0.204], ["F", "1a", 0.3559, 0.3251, 0.6185], ["F", "1a", 0.7217, 0.3029, 0.4158], ["F", "1a", 0.845, 0.2766, 0.1199]], "relaxed_in": "r²SCAN+U (U = 1 eV on V)", "starting_structure": "a calculated one from the Alexandria database"}, "ground_state": {"method": "r²SCAN+U", "program": "dft", "energy_above_hull_meV_per_atom": 7, "magnetic_order": "antiferromagnetic"}, "notes_on_the_results": {"notes": ["They are fitted to E = −Σ J e·e over pairs of unit vectors, so a positive J favours parallel spins. There are 6 couplings, out to 8.9 Å, which take in those of longer bonds. Of the couplings, 3 are too small to tell from none, and taken as none. The fit has no separate term for 2 bonds within that reach, the shortest at 8.87 Å, so their couplings are either missing or taken in by others. The fit misses the energies by 0.02 meV per spin, where those energies span 2.3 meV per spin.", "All of one atom's couplings add up to: V4 +2.20 meV. In such a sum each counts as positive where it favours this order. In the model, parallel spins lie 2.1 meV per spin above this order, with the structure held.", "In the model this order is stable against every small turn, so no spiral, canting or other order lies lower.", "In one direction its order has next to no stiffness, since its layers or chains are hardly coupled or since couplings cancel, and a lone layer or chain of such spins never quite orders. So the Monte Carlo's figure is only an estimate: the temperature at which the order spreads across the finite sample that was simulated, or across one of its layers. Whether and where the real crystal orders would depend on its anisotropy and on quantum fluctuations, which are left out.", "The magnons are from linear spin-wave theory without anisotropy. The long waves' speed in the slowest direction couldn't be settled."]}, "run_times": {"this_property": ["r²SCAN+U single point, 14 runs (32 atoms, spin-polarised): from 22 s (54 k-points) to 90 s (60 k-points) on 16 vCPUs, summing to 13 min.", "UppASD, classical Heisenberg Monte Carlo temperature scan with the model's ground state and spin waves (2 spins and 6 couplings per cell, supercells of some thousands of spins): 22 s on 16 vCPUs (AMD EPYC).", "Together these used 3.6 vCPU-hours."]}}